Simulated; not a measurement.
{"fragment": "CH3C(CH2)NC(CH3)NC(CH2)CH2", "formula": "C8H12N2", "face": "Cu(111)", "about": "Part of a network of reactions for the thermal atomic layer deposition of Cu on itself. The slab was cut from the crystal at rev-vdW-DF2's lattice (a = 3.608 Å), and is 6.2 Å thick, with its lowest 50% of atoms held. In rev-vdW-DF2's tests of this slab with Cl, CO and an adatom, a finer k-mesh than the energies' moved an energy of adsorption by up to 0.02 eV (1.4%), a wider cell (where the site was the same) by 0.03 eV (2.2%), and more held layers by 0.04 eV (3.0%), where the percentages are of those energies' mean size.", "method": "Plane-wave PAW DFT. rev-vdW-DF2 made the structures and vibrations, from starts that learned potentials proposed, and r²SCAN+rVV10, optB88-vdW and RPBE are single points on those structures. optB88-vdW is close kin to rev-vdW-DF2, so their agreement shows little, and RPBE has no dispersion, so it binds large fragments too weakly. A star marks what is adsorbed. Each fragment is alone in its cell on a clean face, where a film that grows is crowded and rough. Energies are electronic, with no zero-point energy unless they say so. The slab is Cu100, with its lowest 50 atoms held, in a cell of 1.41 nm² by 25 Å, with a dipole correction. Its k-mesh is 2×2 shifted for structures and 3×3 shifted for energies, which are extrapolated from a Gaussian smearing of 0.2 eV. Each energy had a search for lower electronic states. rev-vdW-DF2's also tested for a magnet, and the other methods have spin only where it found one. Free molecules and solids were relaxed in rev-vdW-DF2 too, in cells and meshes of their own, and each method has one cutoff for them and the slab. Atoms count as bonded within 1.22 times the sum of their covalent radii plus 0.1 Å, and hollows of different stacking aren't told apart. Wavenumbers are with the slab held still, so by the reduced mass the stretch of a bond to one of its atoms is too low, by up to about half where that atom is much the lighter.", "search": "The learned potential PET-MAD relaxed 112 starts, which were made by docking it at random sites. It then tried 96 changes to the lowest. Another learned potential relaxed 144 more starts. DFT relaxed 4 of the proposed structures.", "known_errors": ["Against 9 binding energies of H, O and small molecules on Ru, Rh and Ir, derived from measurements, the mean absolute error was 0.33 eV (29% of the mean size) in rev-vdW-DF2, 0.49 (43%) in r²SCAN+rVV10, 0.33 (29%) in optB88-vdW and 0.29 (25%) in RPBE. In rev-vdW-DF2, all of them were too strong. RPBE's error is mostly that of NH₃ and two alkanes, which it binds too weakly or not at all. In rev-vdW-DF2, 7 differences between them of over 0.2 eV (0.61 on average) were 25% off, and 100% had the right sign. So rev-vdW-DF2 missed our pass mark (0.2 eV and 25%, with differences under 50% off and 85% right in sign). Trends between faces are barely tested. No measured case had a halogen, a precursor or a large ligand, or was on Mo or a compound.", "A random 75 early fragments were searched again, about three times as hard and from another seed. In rev-vdW-DF2 that found a state over 0.1 eV lower (3% of a mean formation energy) in 6 of them, by at most 0.8 eV. The larger ones among them had had about 50 to 65 starts on PET-MAD, where later ones have 112."], "first_starts_that_became_something_else_on_PET-MAD": {"cyclo[C(NC(CH3)(NC(CH2)(CH3)))CH2CH2]*": 3, "cyclo[C(CH3)CH2N(C(CH2)2)C(CH3)N]*": 3, "cyclo[C(CH2)(CH3)CH2C(CH2)NC(CH3)N]*": 2, "cyclo[C(CH2)2CH2C(CH3)NC(CH3)N]*": 1, "others": 1}, "formation_energy_eV": {"reaction": "8 CH4(g) + 2 NH3(g) → CH3C(CH2)NC(CH3)NC(CH2)CH2* + 13 H2(g)", "rev-vdW-DF2": 8.62, "r²SCAN+rVV10": 9.25, "optB88-vdW": 8.42, "RPBE": 12.16, "range": "3.74 eV, 39% of their mean size (0.83 eV without RPBE)", "signs": "agree"}, "in_rev-vdW-DF2": {"bonded": "C to 1 Cu (×3); N to 1 Cu (×2)", "bonds_to_the_slab_Å": {"C1–Cu(s)": [2.08], "C5–Cu(s)": [2.16], "N8–Cu(s)": [1.96], "N14–Cu(s)": [2.02], "C16–Cu(s)": [2.36]}, "own_bonds_Å": {"C1–C4": 1.44, "C4–C5": 1.41, "C4–N8": 1.41, "N8–C9": 1.33, "C9–C10": 1.51, "C9–N14": 1.34, "N14–C15": 1.39, "C15–C16": 1.38, "C15–C19": 1.51}, "bader_charge_e": -0.68, "bader_charges_e": {"C1": -0.16, "C4": 0.32, "C5": -0.16, "N8": -1.17, "C9": 1.04, "C10": 0.02, "N14": -1.17, "C15": 0.39, "C16": -0.13, "C19": 0.01}, "work_function_eV": {"clean": 5.04, "with_it": 3.96}, "d_band_centre_of_the_bonded_atoms_when_clean_eV": -2.45, "largest_move_of_a_slab_atom_Å": 0.18, "wavenumbers_cm-1": "49 59 84 92 110 126 142 168 191 227 236 256 281 295 323 401 436 460 500 525 557 575 644 674 721 736 767 780 805 827 869 912 962 979 988 999 1010 1027 1074 1251 1264 1304 1329 1351 1353 1396 1413 1418 1425 1429 1436 1441 1457 1513 2927 2957 2988 3000 3014 3018 3021 3032 3042 3080 3118 3121", "poses_and_their_eV_above_it_on_the_structures_mesh": [["C to 1 Cu (×3); N to 1 Cu (×2)", 0.0], ["C to 1 Cu (×3); N to 2 Cu; N to 1 Cu", 0.01], ["C to 1 Cu (×3); N to 1 Cu (×2)", 0.07]], "structure_Å": "C1 0.00 0.00 2.16; H2 -0.12 1.00 2.57; H3 -0.77 -0.71 2.47; C4 1.35 -0.51 2.18; C5 2.50 0.30 2.29; H6 2.38 1.32 2.65; H7 3.46 -0.18 2.49; N8 1.50 -1.88 1.87; C9 2.17 -2.76 2.61; C10 2.48 -2.46 4.05; H11 2.33 -3.36 4.67; H12 3.52 -2.13 4.18; H13 1.83 -1.66 4.42; N14 2.44 -3.95 2.06; C15 3.26 -4.94 2.60; C16 2.93 -6.26 2.43; H17 3.58 -7.04 2.84; H18 1.89 -6.54 2.24; C19 4.58 -4.56 3.23; H20 5.02 -3.67 2.74; H21 5.29 -5.39 3.13; H22 4.47 -4.35 4.30; Cu(s) -0.35 0.25 0.12; Cu(s) 2.34 0.32 0.13; Cu(s) 0.95 -2.06 -0.01; Cu(s) 2.23 -4.21 0.06; Cu(s) 3.53 -6.43 0.15"}, "run_times": ["a search for a fragment's poses with the learned potential PET-MAD (122 atoms): 1,323 s on 16 vCPUs (Intel Xeon).", "relaxations with a learned potential, and not DFT (122 atoms): 45 s on one shared H100.", "rev-vdW-DF2 relaxation of a slab, 5 runs (100 to 122 atoms): 52 to 3,059 s each on 16 vCPUs (AMD EPYC, Intel Xeon).", "rev-vdW-DF2 single point on a slab, with a search for lower electronic states, 4 runs (100 to 122 atoms): 39 to 1,030 s each on 16 vCPUs (AMD EPYC, Intel Xeon).", "r²SCAN+rVV10 single point on a slab, with a search for lower electronic states, 2 runs (100 to 122 atoms): 264 to 908 s each on 16 vCPUs (AMD EPYC, Intel Xeon).", "optB88-vdW single point on a slab, with a search for lower electronic states, 2 runs (100 to 122 atoms): 174 to 194 s each on 16 vCPUs (AMD EPYC, Intel Xeon).", "RPBE single point on a slab, with a search for lower electronic states, 2 runs (100 to 122 atoms): 118 to 318 s each on 16 vCPUs (Intel Xeon).", "rev-vdW-DF2 force constants of an adsorbate by finite differences in the DFT code, 4 runs (122 atoms): 1,224 to 3,613 s each on 16 vCPUs (AMD EPYC, Intel Xeon)."]}